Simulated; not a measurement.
{"formula": "Co2Ir3", "space_group": "R-3m", "property": "orbital make-up of the electronic states", "method": {"name": "r²SCAN, with Löwdin's projections of the states", "program": "our DFT code", "known_error": "In our tests on 61 crystals, our DFT code and VASP agreed within 0.05 eV on a centre and 1 point on a share nine times in ten, but another choice of orbitals often changes a share by 10 to 60% of itself, and typically moves a centre by 0.1 eV, or by 0.3 for an early metal's d and 0.7 for a metal's p."}, "notes": ["Our DFT code projects the states on free atoms' orbitals, made orthogonal by Löwdin's method, and our own script averages over energy, so counts and shares are approximate.", "A shell's centre is the mean energy of the middle 80% of its filled states, over all its element's atoms, and its marks are the means around their 10% and 90% points. Its count includes its share of the bonds, so a formally empty shell has one too.", "Energies are from the Fermi level, and states are counted down to −12 eV. A shell may have gaps between its marks, so its centre is a mean and needn't be a level. Weight in a distant band can pull a mark far out, and the centre too.", "Densities of states are of both spins, and are converged to about 5%, except beside narrow peaks and in dips. Those at the Fermi level are averaged over about 0.1 eV, so beside a steep edge they take in its tail.", "The rest of the states lies in shells that aren't named, such as most elements' outer s, or in no orbital, as between the atoms. Most metals' empty p shells aren't projected on, so their neighbours' counts and shares take in part of that weight.", "These states are calculated without spin–orbit coupling, which would split Ir 5d.", "The remaining notes are on the crystal's structure and ground state.", "r²SCAN puts the magnetic metals Cr, Fe and Co too low in energy beside many of their compounds, so one that has been made can seem unstable, most of all where that element is among its competing phases.", "r²SCAN can give a metal moments that are too large, or that the real one lacks, and can choose the wrong order."], "values": {"filled_shells": {"Co 3d": {"electrons_per_atom": 7.7, "centre_eV": -2.72, "lower_mark_eV": -5.0, "upper_mark_eV": -0.6}, "Ir 5d": {"electrons_per_atom": 7.9, "centre_eV": -3.78, "lower_mark_eV": -6.6, "upper_mark_eV": -0.9}}, "states_at_the_fermi_level_per_eV_per_atom": 0.99, "mean_states_per_eV_per_atom_in_ranges_from_the_fermi_level": {"−1.5 to 0 eV": 1.2, "−0.3 to 0 eV": 1.13, "0 to 0.3 eV": 1.01, "0 to 1.5 eV": 1.06}, "shares_at_the_fermi_level_percent": {"Ir 5d": 47, "Co 3d": 46, "the rest": 8}, "states_at_the_fermi_level_per_eV_per_atom_of_its_element": {"Co 3d": 1.13, "Ir 5d": 0.77}}, "structure": {"cell": {"a": 2.668, "c": 31.848}, "sites": [["Co", "6c", 0, 0, 0.3991], ["Ir", "3a", 0, 0, 0], ["Ir", "6c", 0, 0, 0.2027]], "relaxed_in": "r²SCAN", "starting_structure": "a calculated one from the Alexandria database"}, "ground_state": {"method": "r²SCAN", "program": "our DFT code", "energy_above_hull_meV_per_atom": 39, "magnetic_order": "antiferromagnetic"}, "notes_on_the_results": {"notes": ["Within 1.5 eV of the Fermi level the density of states, per eV and atom and averaged over about 0.1 eV, is highest (1.70) at −1.40 eV. Within 1.5 eV of the Fermi level it is lowest (0.46) at the upper end of that range."]}, "run_times": {"this_property": ["Our DFT code, r²SCAN single point with density of states (5 atoms, 15×15×15 k-mesh, 28×28×28 k-mesh for the density of states, spin-polarised): 4.8 min on 16 vCPUs (Intel Xeon)."]}}